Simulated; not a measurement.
{"formula": "C14H14O2Se", "space_group": "P-1", "property": "spin–orbit splittings at the band edges", "method": {"name": "r²SCAN with spin–orbit coupling", "program": "dft", "known_error": "In our tests on 11 semiconductors with no atom heavier than tellurium, r²SCAN's split-off energies were typically 5% under the measured ones (in Carrier and Wei, arXiv:cond-mat/0403409), while its gaps are usually too narrow, and its spin splittings have had only one test against measurement (Sakano et al., arXiv:1205.3005)."}, "notes": ["The bands, and so the gap, were made self-consistent with spin–orbit coupling, with no atom moved.", "The crystal has an inversion, which with time reversal keeps every level twofold, so no band's spins are split.", "Coordinates of k are in the reciprocal axes of the conventional cell.", "The remaining notes are on the crystal's structure and ground state.", "In a crystal of molecules, the gap in r²SCAN+rVV10 was typically 35 to 45% narrower than by G₀W₀ in our tests."], "values": {"r²SCAN_gap_without_the_coupling_eV": 2.82, "r²SCAN_gap_with_the_coupling_eV": 2.82, "valence_top_at": "near k = (0.33, −0.17, 0.08)", "conduction_bottom_at": "zone-boundary point k = (0, 0.5, 0)", "valence_spin_splitting_meV": 0, "valence_spin_splitting_coefficient_α_eV_Å": 0, "conduction_spin_splitting_meV": 0, "conduction_spin_splitting_coefficient_α_eV_Å": 0}, "structure": {"cell": {"a": 5.13, "b": 9.996, "c": 12.238, "alpha": 94.54, "beta": 93.14, "gamma": 100.96}, "sites": [["C", "2i", 0.0255, 0.2971, 0.4158], ["C", "2i", 0.0328, 0.4953, 0.7353], ["C", "2i", 0.0481, 0.9968, 0.1959], ["C", "2i", 0.0638, 0.1416, 0.8179], ["C", "2i", 0.0546, 0.7638, 0.2356], ["C", "2i", 0.0675, 0.3794, 0.7799], ["C", "2i", 0.1542, 0.6869, 0.8926], ["C", "2i", 0.1868, 0.2409, 0.4998], ["C", "2i", 0.2455, 0.5892, 0.8102], ["C", "2i", 0.2788, 0.0436, 0.264], ["C", "2i", 0.2919, 0.4547, 0.8607], ["C", "2i", 0.2891, 0.8123, 0.3032], ["C", "2i", 0.3704, 0.788, 0.9583], ["C", "2i", 0.399, 0.9509, 0.3178], ["H", "2i", 0.0423, 0.9312, 0.8472], ["H", "2i", 0.0846, 0.1389, 0.515], ["H", "2i", 0.2085, 0.3086, 0.5759], ["H", "2i", 0.2441, 0.1778, 0.8705], ["H", "2i", 0.2507, 0.45, 0.9473], ["H", "2i", 0.2973, 0.8281, 0.0336], ["H", "2i", 0.367, 0.1517, 0.2746], ["H", "2i", 0.3855, 0.2386, 0.4727], ["H", "2i", 0.3861, 0.7405, 0.3437], ["H", "2i", 0.42, 0.6398, 0.772], ["H", "2i", 0.4369, 0.8726, 0.9083], ["H", "2i", 0.4192, 0.0122, 0.6304], ["H", "2i", 0.49, 0.433, 0.8486], ["H", "2i", 0.4549, 0.2569, 0.026], ["O", "2i", 0.0813, 0.3177, 0.0947], ["O", "2i", 0.1968, 0.753, 0.6205], ["Se", "2i", 0.2209, 0.4707, 0.3707]], "relaxed_in": "r²SCAN+rVV10", "starting_structure": "a measured one from the Crystallography Open Database"}, "ground_state": {"method": "r²SCAN+rVV10", "program": "dft", "energy_above_hull_meV_per_atom": 218, "magnetic_order": "none"}, "notes_on_the_results": {"notes": ["Without the coupling, neither edge is a threefold level that lies clear of the other bands, so no split-off energy is given.", "The remaining notes are on the crystal's structure and ground state.", "Its volume ends 6% smaller than in the measured structure from which it began. The calculation leaves out thermal and zero-point expansion."]}, "run_times": {"this_property": ["r²SCAN single point, 2 runs (62 atoms): 8 s (16 k-points) and 43 s (72 k-points) on 16 vCPUs (Intel Xeon).", "r²SCAN single point with band energies, 2 runs (62 atoms, 16 k-points): 24 s (bands at 22 k-points) and 73 s (bands at 82 k-points) on 16 vCPUs (Intel Xeon).", "r²SCAN+SOC single point with band energies (62 atoms, 16 k-points, with a search for the band edges over many further k-points): 27 s on 16 vCPUs (Intel Xeon).", "Together these used 47 vCPU-minutes."]}}